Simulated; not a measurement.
{"formula": "MnSn2", "space_group": "I4/mcm", "property": "relaxed structure and formation energy", "method": {"name": "r²SCAN", "program": "dft", "known_error": "On magnetic metals in our tests, it missed measured formation enthalpies by 0.08 eV per atom and volumes by 2% on average."}, "notes": ["A learned potential took the relaxation's first steps, and DFT finished it. No distortion of lower symmetry was looked for, except any that an order of spins or orbitals brings, so the crystal may be unstable against one.", "The values with spin–orbit coupling rest on a further run, with no atom moved and the spins started along c. All the others leave it out.", "The hull is built from a list of measured and predicted phases of these elements, in the same method. Most of those were relaxed by a learned potential and then loosely by DFT, which in a few left the potential's cell as it was.", "In our tests the cohesive energies of 22 transition metals missed by 0.4 eV per atom on average, and a compound carries its elements' errors in proportion.", "The states at the Fermi level are averaged over about 0.1 eV.", "r²SCAN puts grey tin, the reference for Sn, about 0.1 eV per atom too far below white tin, the metal (against the real difference in Mehl et al., arXiv:2010.07168). So a metal's formation energy can be about 0.1 eV too high for each Sn atom, as our fit to measured intermetallics also finds, with a wide scatter. That changes its energy above the hull only where elemental Sn is a competing phase.", "r²SCAN can give a metal moments that are too large, or that the real one lacks, and can choose the wrong order.", "r²SCAN's large moments on Mn made several metals' volumes over 5% too large in our tests."], "caution": "Some of these results are doubtful; see the notes after them.", "structure": {"cell": {"a": 6.734, "c": 5.577}, "sites": [["Mn", "4a", 0, 0, 0.25], ["Sn", "8h", 0.1656, 0.6656, 0]], "relaxed_in": "r²SCAN", "before_relaxation": {"source": "a measured one from the Crystallography Open Database", "space_group": "I4/mcm", "cell": {"a": 6.644, "c": 5.421}, "sites": [["Mn", "4a", 0, 0, 0.25], ["Sn", "8h", 0.1614, 0.6614, 0]]}}, "values": {"formation_energy_eV_per_atom": 0.015, "energy_above_hull_meV_per_atom": 49, "cohesive_energy_eV_per_atom": 3.23, "band_gap_eV": 0.0, "states_at_fermi_level_per_eV_per_atom": 0.36, "unenhanced_sommerfeld_coefficient_mJ_per_K2_per_mol_of_atoms": 0.85, "density_g_per_cm3": 7.68, "volume_Å3_per_atom": 21.07, "magnetic_order": "antiferromagnetic", "kind_of_order_is_decided_in_this_method": true, "net_moment_μB_per_formula_unit": 0.0, "formation_energy_with_spin_orbit_eV_per_atom": 0.019, "band_gap_with_spin_orbit_eV": 0.0, "states_at_fermi_level_with_spin_orbit_per_eV_per_atom": 0.37, "dimensions_of_bonding": 3, "is_polar": false, "nearest_neighbours_Å": {"Mn–Mn": 2.79, "Mn–Sn": 2.87}, "neighbours": {"Mn": "2 Mn at 2.79 Å and 8 Sn at 2.87 Å", "Sn": "4 Mn at 2.87 Å and 11 Sn at 3.15 to 3.57 Å"}, "lowest_mixture_of_other_formulas": [{"formula": "Mn3Sn2", "space_group": "Pnma", "share_of_atoms": 0.556, "formation_energy_eV_per_atom": -0.062, "structure_is_from": "the Materials Project"}, {"formula": "Sn", "share_of_atoms": 0.444}], "energy_above_that_mixture_meV_per_atom": 49}, "measured": ["Measured at 157 K: a = 6.644 Å and c = 5.421 Å (Dong and DiSalvo, Acta Crystallographica E, 2005; COD 2207460). The relaxed volume is 5.7% larger. In the measured cell, the relaxed fractional coordinates put every atom within 0.04 Å of its measured place.", "The measured magnetic order is antiferromagnetic, by magnetic and transport measurements (Yang et al., Physical Chemistry Chemical Physics, 2022).", "The measured ordered moment of its Mn atoms is 2.33 μB (quoted by Perry, thesis, 2006).", "The measured Néel temperature is about 320 K, by magnetic and transport measurements (Yang et al., Physical Chemistry Chemical Physics, 2022).", "A real order can be non-collinear, or repeat over a longer distance than any of the few arrangements that are calculated.", "An ordered moment that is measured by neutrons includes the orbital part, and in an antiferromagnet is lowered by zero-point fluctuations of the spins, while a calculated one is the spin within a sphere.", "Measured: formation enthalpy -27.4 kJ/mol (tetragonal, 298 K).", "Measured: volume 20.13 Å³/atom (diffraction).", "Measured: volume 19.94 Å³/atom (157 K, diffraction)."], "notes_on_the_results": {"notes": ["Its volume ends 6% larger than in the measured structure from which it began, which is beyond the usual error.", "The formation energy is relative to antiferromagnetic δ-Mn (lower in r²SCAN than its usual form) and grey Sn.", "Another structure of this formula, one built by analogy in space group Fddd, lies 6 meV per atom above the crystal.", "The relaxed crystal is itself among the listed phases, one from the Materials Project, and the Materials Project or the COD lists a sample in its space group.", "In its magnetic order, a distortion shifts atoms by up to 0.03 Å, which is averaged out in the structure that is given."]}, "run_times": {"relaxation_and_ground_state": ["r²SCAN single point, 11 runs (spin-polarised): from 12 s (6 atoms, 96 k-points) to 33 s (6 atoms, 9×9×9 k-mesh) on 4 vCPUs (AMD EPYC), summing to 3.8 min.", "r²SCAN single point, 6 runs (spin-polarised): from 18 s to 53 s (both of those: 24 atoms, 96 k-points, light settings) on 16 vCPUs, summing to 3.1 min.", "r²SCAN relaxation, 6 runs (spin-polarised): from 25 s (6 atoms, 9×9×9 k-mesh, 5 steps) to 3.8 min (24 atoms, 72 k-points, 6 steps) on 16 vCPUs, summing to 11 min.", "r²SCAN single point with band energies (24 atoms, 192 k-points, bands at 66 k-points, spin-polarised): 61 s on 16 vCPUs (AMD EPYC).", "r²SCAN single point with density of states (24 atoms, 75 k-points, 600-point k-mesh for the density of states, spin-polarised): 1.8 min on 16 vCPUs (Intel Xeon).", "r²SCAN+SOC single point with density of states (24 atoms, 75 k-points, 600-point k-mesh for the density of states): 43 min on 16 vCPUs (Intel Xeon).", "Together these used 16 vCPU-hours."]}}